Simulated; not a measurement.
{"series": "Core levels after adsorption of aldehydes and ketones on Si(100)-(2×1), with one OH and one H on each dimer, and every OH on the same side of the row", "what_changes": "the groups on the carbonyl", "about": "These values are gathered from the members' own records, and the series may have further members that aren't given here. A pair of members is compared in the methods that have both. The methods disagree on it if two put it in opposite orders, each by more than any stated margin, and it's otherwise too close to tell if one is within that margin. Signs are counted likewise. A percentage is null where the mean size is within the margin. Agreement between methods doesn't show that they're right.", "quantities": [{"quantity": "O 1s binding energy from the clean face's vacuum level, in eV", "methods_and_checks": ["Plane-wave PAW DFT in VASP 6.6.1, as the difference of total energies with and without a core hole, corrected on a surface for the hole's periodic images. Each functional takes the same structure, which r²SCAN+rVV10 in our DFT code relaxed, mostly from a learned potential's proposal. Each element's binding energies are tied to one measured line, so the functionals' agreement on their size shows little, and it's their changes between members that test them. The runs have a frozen core, and on our test molecules r²SCAN's 2p shifts of Al, Si, P and S were on average 6 to 7% larger than all-electron PySCF's, by up to 0.6 eV, and some metals' were off by as large a share or more. A small shift whose initial- and final-state parts nearly cancel can be off by a larger one. A member with unlike atoms of an element gives the sort that its note names. Unless the quantity names an element, that atom can be of another element from one member to the next, as the one that binds comes first. Outside metals each face has its own zero, its vacuum level, so a change of binding energy between faces includes that of their potentials, and spectra wouldn't show it as it stands. Members can differ in their site and coverage, and their own records have the known errors."], "members": [{"member": "acetone", "note": "1s of O in acetone (which has no bond to the surface), bonded to C; its own record has a doubt. Its energy was slow to settle, probably as electrons drifted into a level that the hole pulls down, so every functional's value may include some or all of that transfer.", "HSE06": 537.33, "PBEsol": 537.18}, {"member": "benzaldehyde", "note": "1s of O in benzaldehyde (which has no bond to the surface), bonded to C; its own record has a doubt; its sort is unchecked against measurements. Its energy was slow to settle, probably as electrons drifted into a level that the hole pulls down, so every functional's value may include some or all of that transfer. Its values, but for PBEsol's, are from a second start, which stops sooner, with less transfer of electrons, and where a transfer is real the first may be the better.", "HSE06": 537.2, "PBEsol": 537.33}]}, {"quantity": "shift of the named atom's line from the free molecule's, in eV", "methods_and_checks": ["Plane-wave PAW DFT in VASP 6.6.1, as the difference of total energies with and without a core hole, corrected on a surface for the hole's periodic images. Each functional takes the same structure, which r²SCAN+rVV10 in our DFT code relaxed, mostly from a learned potential's proposal. Each element's binding energies are tied to one measured line, so the functionals' agreement on their size shows little, and it's their changes between members that test them. The runs have a frozen core, and on our test molecules r²SCAN's 2p shifts of Al, Si, P and S were on average 6 to 7% larger than all-electron PySCF's, by up to 0.6 eV, and some metals' were off by as large a share or more. A small shift whose initial- and final-state parts nearly cancel can be off by a larger one. A member with unlike atoms of an element gives the sort that its note names. Unless the quantity names an element, that atom can be of another element from one member to the next, as the one that binds comes first. Outside metals each face has its own zero, its vacuum level, so a change of binding energy between faces includes that of their potentials, and spectra wouldn't show it as it stands. Members can differ in their site and coverage, and their own records have the known errors."], "members": [{"member": "acetone", "note": "1s of O in acetone (which has no bond to the surface), bonded to C; counted from free acetone's O bonded to C; its own record has a doubt. Its energy was slow to settle, probably as electrons drifted into a level that the hole pulls down, so every functional's value may include some or all of that transfer.", "HSE06": -0.46, "PBEsol": -0.71}, {"member": "benzaldehyde", "note": "1s of O in benzaldehyde (which has no bond to the surface), bonded to C; counted from free benzaldehyde's O bonded to C; its own record has a doubt; its sort is unchecked against measurements. Its energy was slow to settle, probably as electrons drifted into a level that the hole pulls down, so every functional's value may include some or all of that transfer. Its values, but for PBEsol's, are from a second start, which stops sooner, with less transfer of electrons, and where a transfer is real the first may be the better.", "HSE06": -0.2, "PBEsol": -0.17}]}, {"quantity": "C 1s binding energy from the clean face's vacuum level, in eV", "methods_and_checks": ["Plane-wave PAW DFT in VASP 6.6.1, as the difference of total energies with and without a core hole, corrected on a surface for the hole's periodic images. Each functional takes the same structure, which r²SCAN+rVV10 in our DFT code relaxed, mostly from a learned potential's proposal. Each element's binding energies are tied to one measured line, so the functionals' agreement on their size shows little, and it's their changes between members that test them. The runs have a frozen core, and on our test molecules r²SCAN's 2p shifts of Al, Si, P and S were on average 6 to 7% larger than all-electron PySCF's, by up to 0.6 eV, and some metals' were off by as large a share or more. A small shift whose initial- and final-state parts nearly cancel can be off by a larger one. A member with unlike atoms of an element gives the sort that its note names. Unless the quantity names an element, that atom can be of another element from one member to the next, as the one that binds comes first. Outside metals each face has its own zero, its vacuum level, so a change of binding energy between faces includes that of their potentials, and spectra wouldn't show it as it stands. Members can differ in their site and coverage, and their own records have the known errors."], "members": [{"member": "acetone", "note": "1s of C in acetone (which has no bond to the surface), bonded to O and 2 C; its own record has a doubt. Its energy was slow to settle, probably as electrons drifted into a level that the hole pulls down, so every functional's value may include some or all of that transfer.", "HSE06": 292.29, "PBEsol": 291.71}, {"member": "benzaldehyde", "note": "1s of C in benzaldehyde (which has no bond to the surface), bonded to H, O and C; its own record has a doubt; its sort is unchecked against measurements. Its energy was slow to settle, probably as electrons drifted into a level that the hole pulls down, so every functional's value may include some or all of that transfer.", "r²SCAN": 291.21, "HSE06": 291.68, "PBEsol": 291.14}]}]}